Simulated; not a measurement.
{"formula": "Ba3PtGa3", "space_group": "C2/m", "property": "Bader charges", "method": {"name": "r²SCAN, with Bader's analysis of the density", "program": "our DFT code", "known_error": "In our tests on over 100 crystals, our DFT code's and VASP's mean charges of an element differed by 0.01 e in the median, and by about 0.3 e at most, in perchlorates, where our DFT code's match a calculation with all the electrons."}, "notes": ["Sites are numbered by element in the order of the structure's list, and are given only where an element's atoms differ by 0.05 e or more.", "A Bader charge is not an oxidation state: in a salt it's usually smaller, and in an alloy it also counts how the atoms share the space.", "Our own script averages the atoms' charges, and gives any maximum of the density on a bond between two like atoms of a non-metal or metalloid to those atoms.", "Electrons between the atoms, as in an electride, count as an atom's unless the density has a maximum there.", "The values leave out spin–orbit coupling."], "caution": "The crystal's structure or ground state is in some doubt; see the notes after the results.", "values": {"mean_charges_e": {"Ba": 1.13, "Pt": -1.48, "Ga": -0.64}, "charges_of_unlike_sites_e": {"Ba1": 1.18, "Ba2": 1.09, "Ba3": 1.12, "Ga1": 0.03, "Ga2": -1.12, "Ga3": -0.82}, "mean_basin_volumes_Å3": {"Ba": 31.4, "Pt": 30.5, "Ga": 30.8}}, "structure": {"cell": {"a": 12.782, "b": 4.566, "c": 15.867, "beta": 110.44}, "sites": [["Ba", "4i", 0.0163, 0, 0.3897], ["Ba", "4i", 0.1048, 0, 0.9216], ["Ba", "4i", 0.2491, 0, 0.2381], ["Pt", "4i", 0.2709, 0, 0.6097], ["Ga", "4i", 0.3051, 0, 0.4602], ["Ga", "4i", 0.4015, 0, 0.9185], ["Ga", "4i", 0.4442, 0, 0.7585]], "relaxed_in": "r²SCAN", "starting_structure": "a calculated one from the Alexandria database"}, "ground_state": {"method": "r²SCAN", "program": "our DFT code", "energy_above_hull_meV_per_atom": 77, "magnetic_order": "antiferromagnetic"}, "notes_on_the_results": {"notes": ["The remaining notes are on the crystal's structure and ground state.", "Only some starts reach its moments, and DFT often gives such a metal moments that the real one lacks, so this one's may not be real."]}, "run_times": {"this_property": ["Our DFT code, r²SCAN single point with Bader charges (28 atoms, 120 k-points, spin-polarised): 5.5 min on 16 vCPUs (Intel Xeon)."]}}